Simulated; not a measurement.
{"formula": "Sc3PtSi3", "space_group": "Pnma", "property": "surface energy and work function", "of": {"face": "(1 0 0)", "termination": "Sc, with PtSi at 0.26 Å beneath it as cut"}, "method": {"name": "r²SCAN on a slab", "program": "dft", "known_error": "In our r²SCAN tests, work functions were 0.2 eV too low on average and up to 0.7 (37 faces of 16 crystals), and five elements' mean surface energies within 21% of measurement; compounds' are untested."}, "notes": ["The surface stress is rough: in our test on one face of a metal, it went from 0.8 to 1.9 N/m with the mesh and the thickness.", "The cut breaks 24.3 Sc–Si (2.79 to 2.88 Å), 14.6 Sc–Pt (3.12 to 3.31 Å), 9.7 Sc–Sc (3.29 to 3.56 Å) and 4.9 Pt–Si (2.40 Å) bonds per nm², for the two new faces together.", "The slab is bare and stoichiometric. A learned potential (PET-OMat) chose its cut and starting positions, from which r²SCAN relaxed it. A reconstruction may have been missed, and no other thickness was tried.", "The values leave out spin–orbit coupling."], "caution": "Some of these results are doubtful; see the notes after them.", "values": {"surface_energy_J_per_m2": 1.72, "work_function_eV": 3.67, "tensile_surface_stress_averaged_over_directions_N_per_m": 0.9, "outer_atoms_move_out_from_slab_middle_A": {"Sc": 0.03}}, "structure": {"cell": {"a": 11.692, "b": 4.034, "c": 10.21}, "sites": [["Sc", "4c", 0.0213, 0.25, 0.1238], ["Sc", "4c", 0.0992, 0.25, 0.4198], ["Sc", "4c", 0.3009, 0.25, 0.1581], ["Pt", "4c", 0.1787, 0.25, 0.8864], ["Si", "4c", 0.0428, 0.25, 0.6892], ["Si", "4c", 0.3246, 0.25, 0.5162], ["Si", "4c", 0.3441, 0.25, 0.7468]], "relaxed_in": "r²SCAN", "starting_structure": "a calculated one from the Materials Project", "slab": {"atoms": 28, "thickness_A": 11.7, "surface_cell": {"a": 4.03, "b": 10.21, "gamma": 90.0}}}, "ground_state": {"method": "r²SCAN", "program": "dft", "energy_above_hull_meV_per_atom": 0, "magnetic_order": "none"}, "notes_on_the_results": {"notes": ["The slab loses the crystal's weak moments, of up to 0.04 μB, so its energy is counted from the crystal without them. A run can lose moments even where they would lower its energy, so a slab with moments may be lower.", "The remaining notes are on the crystal's structure and ground state.", "Learned potentials relaxed some other structures of this formula and put them higher, and DFT didn't calculate them, so one may still be lower."]}, "run_times": {"this_property": ["The learned potential PET-OMat, first guess at the structure, which DFT may not use (28 atoms): 14 s on 4 vCPUs (AMD EPYC).", "The learned potential PET-OMat, screening and relaxations of candidate slabs, 4 runs: from 43 s (at most 96 atoms, 1 face) to 3.6 min (at most 155 atoms, 4 faces) on 16 vCPUs (AMD EPYC), summing to 8.6 min.", "r²SCAN relaxation in a fixed cell, 4 runs (spin-polarised, cell with vacuum): from 2.0 min (28 atoms, 36 k-points, 5 steps) to 4.0 min (56 atoms, 36 k-points, 5 steps) on 16 vCPUs (AMD EPYC), summing to 12 min.", "r²SCAN single point, 10 runs: from 41 s (28 atoms, 84 k-points, cell with vacuum) to 4.7 min (28 atoms, 504 k-points, spin-polarised) on 16 vCPUs, summing to 33 min.", "Together these used 14 vCPU-hours.", "These runs were for 3 cuts of its faces together."]}}